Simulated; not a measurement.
{"formula": "LaCuZn", "space_group": "Pnma", "property": "plasma frequency and Fermi velocity", "method": {"name": "r²SCAN", "program": "The DFT code and BoltzTraP2 26.3.1", "known_error": "In our tests on 28 metals, its plasma frequencies missed the measured ones by 13% in the median and were mostly too high, most of all in the magnets Fe and FeSn, at 1.7 and 2.6 times the measured."}, "notes": ["BoltzTraP2 interpolated the bands from 6669 irreducible k-points. The sums over the Fermi surface are at 300 K, without spin–orbit coupling. The plasma frequency is Drude's, unscreened. All electrons are taken to have one mean free path λ, which isn't calculated. Correlations that make electrons heavier are left out."], "values": {"plasma_frequency_eV": 2.85, "rms_fermi_velocity_1e5_m_per_s": 3.42, "resistivity_times_mean_free_path_1e-16_ohm_m2": 23.2, "lowest_plasma_frequency_eV": 2.48, "highest_plasma_frequency_eV": 3.04, "resistivity_times_mean_free_path_along_best_axis_1e-16_ohm_m2": 21.0, "resistivity_times_mean_free_path_along_worst_axis_1e-16_ohm_m2": 28.8}, "structure": {"cell": {"a": 7.317, "b": 4.568, "c": 7.479}, "sites": [["La", "4c", 0.0209, 0.25, 0.2046], ["Cu", "4c", 0.306, 0.25, 0.9159], ["Zn", "4c", 0.1826, 0.25, 0.5859]], "relaxed_in": "r²SCAN", "starting_structure": "a calculated one from the Alexandria database"}, "ground_state": {"method": "r²SCAN", "program": "dft", "energy_above_hull_meV_per_atom": 7, "magnetic_order": "none"}, "notes_on_the_results": {"notes": ["The plasma frequency is 3.04 eV along b, 3.01 along c and 2.48 along a, with a root mean square of 2.85. On their own k-mesh, these sums have 0.56 states per eV and atom at the Fermi level.", "The resistivity times λ is 21.0 × 10⁻¹⁶ Ω m² along c, 21.3 along b and 28.8 along a, with a harmonic mean of 23.2."]}, "run_times": {"this_property": ["r²SCAN single point with band energies, 18 runs (12 atoms, 180 k-points): from 12 s (bands at 320 k-points) to 2.1 min (bands at 1,112 k-points) on 16 vCPUs, summing to 14 min.", "BoltzTraP2, band interpolation and Boltzmann transport, 5 runs (12 atoms, 8 bands): from 2 s (63 irreducible k-points) to 34 s (2,484 irreducible k-points) on 4 vCPUs (AMD EPYC), summing to 46 s.", "BoltzTraP2, band interpolation and Boltzmann transport (12 atoms, 8 bands, 6,669 irreducible k-points): 2.3 min on 32 vCPUs (AMD EPYC).", "Together these used 5.1 vCPU-hours."]}}